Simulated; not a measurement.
{"formula": "VCrP", "space_group": "Ima2", "property": "orbital make-up of the electronic states", "method": {"name": "r²SCAN, with Löwdin's projections of the states", "program": "our DFT code", "known_error": "In our tests on 61 crystals, our DFT code and VASP agreed within 0.05 eV on a centre and 1 point on a share nine times in ten, but another choice of orbitals often changes a share by 10 to 60% of itself, and typically moves a centre by 0.1 eV, or by 0.3 for an early metal's d and 0.7 for a metal's p."}, "notes": ["Our DFT code projects the states on free atoms' orbitals, made orthogonal by Löwdin's method, and our own script averages over energy, so counts and shares are approximate.", "A shell's centre is the mean energy of the middle 80% of its filled states, over all its element's atoms, and its marks are the means around their 10% and 90% points. Its count includes its share of the bonds, so a formally empty shell has one too.", "Energies are from the Fermi level, and states are counted down to −17 eV. A shell may have gaps between its marks, so its centre is a mean and needn't be a level. Weight in a distant band can pull a mark far out, and the centre too.", "Densities of states are of both spins, and are converged to about 5%, except beside narrow peaks and in dips. Those at the Fermi level are averaged over about 0.1 eV, so beside a steep edge they take in its tail.", "The rest of the states lies in shells that aren't named, such as most elements' outer s, or in no orbital, as between the atoms. Most metals' empty p shells aren't projected on, so their neighbours' counts and shares take in part of that weight.", "The remaining notes are on the crystal's structure and ground state.", "r²SCAN puts the magnetic metals Cr, Fe and Co too low in energy beside many of their compounds, so one that has been made can seem unstable, most of all where that element is among its competing phases."], "caution": "The crystal's structure or ground state is in some doubt; see the notes after the results.", "values": {"filled_shells": {"V 3d": {"electrons_per_atom": 4.0, "centre_eV": -2.54, "lower_mark_eV": -5.9, "upper_mark_eV": -0.6}, "Cr 3d": {"electrons_per_atom": 5.4, "centre_eV": -2.33, "lower_mark_eV": -6.0, "upper_mark_eV": -0.6}, "P 3p": {"electrons_per_atom": 3.7, "centre_eV": -5.44, "lower_mark_eV": -7.2, "upper_mark_eV": -3.3}}, "states_at_the_fermi_level_per_eV_per_atom": 0.56, "mean_states_per_eV_per_atom_in_ranges_from_the_fermi_level": {"−1.5 to 0 eV": 0.77, "−0.3 to 0 eV": 0.63, "0 to 0.3 eV": 0.73, "0 to 1.5 eV": 1.26}, "shares_at_the_fermi_level_percent": {"V 3d": 47, "Cr 3d": 45, "P 3p": 4, "the rest": 5}, "states_at_the_fermi_level_per_eV_per_atom_of_its_element": {"V 3d": 0.79, "Cr 3d": 0.75, "P 3p": 0.059}}, "structure": {"cell": {"a": 6.469, "b": 10.69, "c": 6.191}, "sites": [["V", "4b", 0.25, 0, 0], ["V", "4b", 0.25, 0.213, 0.3926], ["V", "4b", 0.25, 0.6988, 0.8948], ["Cr", "4a", 0, 0, 0.3406], ["Cr", "8c", 0.0304, 0.6265, 0.2235], ["P", "4b", 0.25, 0.0203, 0.5976], ["P", "8c", 0.0012, 0.6664, 0.5971]], "relaxed_in": "r²SCAN", "starting_structure": "a calculated one from the Alexandria database"}, "ground_state": {"method": "r²SCAN", "program": "our DFT code", "energy_above_hull_meV_per_atom": 15, "magnetic_order": "ferrimagnetic", "kind_of_order_is_decided_in_this_method": false}, "notes_on_the_results": {"notes": ["Within 1.5 eV of the Fermi level the density of states, per eV and atom and averaged over about 0.1 eV, is highest (1.91) at +1.25 eV. Within 1.5 eV of the Fermi level it is lowest (0.41) at the lower end of that range.", "The remaining notes are on the crystal's structure and ground state.", "DFT often gives a metal weak moments that the real one lacks, so this one's may not be real."]}, "run_times": {"this_property": ["Our DFT code, r²SCAN single point with density of states (18 atoms, 7×7×7 k-mesh, 12×12×12 k-mesh for the density of states, spin-polarised): 4.1 min on 16 vCPUs (AMD EPYC)."]}}